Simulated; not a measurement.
{"formula": "SrO2", "space_group": "C2/c", "property": "infrared spectrum", "method": {"name": "r²SCAN, from the harmonic vibrations at Γ and the Born charges", "program": "dft", "known_error": "In our tests of r²SCAN on 200 measured infrared and Raman lines of 41 crystals, half of the frequencies were within 1.6% and nine in ten within 7%, soft ones worst, but no intensity was compared with a measurement."}, "notes": ["By symmetry, the optical modes are 4Ag + 5Bg, seen in Raman spectra alone; and 3Au + 3Bu, seen in infrared spectra alone.", "Only a few kinds of bond are examined in naming a mode's motion, so it may also stretch others.", "The lines are at their harmonic, transverse frequencies. Stability away from Γ wasn't calculated. Intensities are areas, averaged over directions and for a mole of the formula as it's written. A relative one has the largest as 100, and is null where symmetry forbids the line. Brackets give the direction of the field that is absorbed. Only the main shares of the kinetic energy are given.", "The remaining notes are on the crystal's structure and ground state.", "The gap in r²SCAN is typically 20 to 30% too narrow, by our tests."], "caution": "Some of these results are doubtful; see the notes after them.", "values": {"infrared_active_lines": 6, "strongest_line_cm-1": 242, "its_intensity_km_per_mol": 220, "total_intensity_km_per_mol": 778, "highest_polar_longitudinal_frequency_cm-1": 411, "lines": [{"frequency_cm-1": 112, "symmetry": "Ag", "relative_intensity": null, "raman_active": true, "kinetic_energy": "Sr 96%"}, {"frequency_cm-1": 114, "symmetry": "Bg", "relative_intensity": null, "raman_active": true, "kinetic_energy": "Sr 97%"}, {"frequency_cm-1": 154, "symmetry": "Au (∥ b)", "relative_intensity": 27, "raman_active": false, "kinetic_energy": "O 93%", "motion": "shifts O₂ groups"}, {"frequency_cm-1": 186, "symmetry": "Bu (⊥ b)", "relative_intensity": 68, "raman_active": false, "kinetic_energy": "O 81%, Sr 19%", "motion": "shifts O₂ groups"}, {"frequency_cm-1": 208, "symmetry": "Bg", "relative_intensity": null, "raman_active": true, "kinetic_energy": "Sr 61%, O 39%"}, {"frequency_cm-1": 242, "symmetry": "Bu (⊥ b)", "relative_intensity": 100, "raman_active": false, "kinetic_energy": "O 77%, Sr 23%", "motion": "shifts O₂ groups"}, {"frequency_cm-1": 255, "symmetry": "Bg", "relative_intensity": null, "raman_active": true, "kinetic_energy": "O 64%, Sr 36%", "motion": "turns O₂ groups"}, {"frequency_cm-1": 259, "symmetry": "Au (∥ b)", "relative_intensity": 89, "raman_active": false, "kinetic_energy": "O 81%, Sr 19%", "motion": "shifts O₂ groups"}, {"frequency_cm-1": 262, "symmetry": "Bu (⊥ b)", "relative_intensity": 67, "raman_active": false, "kinetic_energy": "O 88%", "motion": "shifts O₂ groups"}, {"frequency_cm-1": 287, "symmetry": "Ag", "relative_intensity": null, "raman_active": true, "kinetic_energy": "O 96%", "motion": "turns O₂ groups"}, {"frequency_cm-1": 305, "symmetry": "Bg", "relative_intensity": null, "raman_active": true, "kinetic_energy": "O 94%", "motion": "turns O₂ groups"}, {"frequency_cm-1": 307, "symmetry": "Ag", "relative_intensity": null, "raman_active": true, "kinetic_energy": "O 100%", "motion": "turns O₂ groups"}, {"frequency_cm-1": 351, "symmetry": "Au (∥ b)", "relative_intensity": 1, "raman_active": false, "kinetic_energy": "O 100%", "motion": "shifts O₂ groups"}, {"frequency_cm-1": 879, "symmetry": "Bg", "relative_intensity": null, "raman_active": true, "kinetic_energy": "O 100%", "motion": "stretches O–O"}, {"frequency_cm-1": 882, "symmetry": "Ag", "relative_intensity": null, "raman_active": true, "kinetic_energy": "O 100%", "motion": "stretches O–O"}]}, "structure": {"cell": {"a": 7.45, "b": 3.738, "c": 7.242, "beta": 119.56}, "sites": [["Sr", "4e", 0, 0.1773, 0.25], ["O", "8f", 0.171, 0.3242, 0.0245]], "relaxed_in": "r²SCAN", "starting_structure": "a calculated one from the Open Quantum Materials Database"}, "ground_state": {"method": "r²SCAN", "program": "dft", "energy_above_hull_meV_per_atom": 0, "magnetic_order": "none"}, "notes_on_the_results": {"notes": ["The second strongest line, at 259 cm⁻¹, is 89% as strong as the strongest, so a small error could make them change places.", "The Born charges, as means over directions and each element's atoms, are 2.49 for Sr and −1.25 for O."]}, "run_times": {"this_property": ["r²SCAN DFPT Γ-point phonons, permittivity and Born charges with their ground state (6 atoms, 108 k-points, further k-points of its own for the field's response): 12 s on 16 vCPUs (AMD EPYC)."]}}